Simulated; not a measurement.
{"formula": "Sc3PdZn3Ge2", "space_group": "P-62m", "property": "relaxed structure and formation energy", "method": {"name": "r²SCAN", "program": "dft", "known_error": "On alloys and other crystals with few anions or none in our tests, it missed measured formation enthalpies by 0.05 eV per atom and volumes by 1.5% on average. Its competing phases and elements may have used any of our builds. Put on one zero, their energies agreed within 0.13 meV per atom in nine of ten, but about one magnetic run in fifty ended in another state."}, "notes": ["A learned potential took the relaxation's first steps, and DFT finished it. No distortion of lower symmetry was looked for, except any that an order of spins or orbitals brings, so the crystal may be unstable against one.", "The hull is built from a list of measured and predicted phases of these elements, in the same method. Most of those were relaxed by a learned potential and then loosely by DFT, which in a few left the potential's cell as it was.", "In our tests the cohesive energies of 22 transition metals missed by 0.4 eV per atom on average, and a compound carries its elements' errors in proportion.", "The states at the Fermi level are averaged over about 0.1 eV.", "Our list of phases has no other structure of this formula, so none was compared."], "values": {"formation_energy_eV_per_atom": -0.767, "energy_above_hull_meV_per_atom": 0, "cohesive_energy_eV_per_atom": 3.92, "band_gap_eV": 0.0, "states_at_fermi_level_per_eV_per_atom": 0.34, "unenhanced_sommerfeld_coefficient_mJ_per_K2_per_mol_of_atoms": 0.8, "density_g_per_cm3": 6.27, "volume_Å3_per_atom": 17.13, "magnetic_order": "none", "dimensions_of_bonding": 3, "is_polar": false, "nearest_neighbours_Å": {"Zn–Ge": 2.57, "Pd–Zn": 2.58, "Sc–Pd": 2.78}, "neighbours": {"Sc": "1 Pd at 2.78 Å, 4 Ge at 2.84 Å, 6 Zn (2 at 3.02 and 4 at 3.15 Å) and 4 Sc at 3.45 Å", "Pd": "6 Zn at 2.58 Å and 3 Sc at 2.78 Å", "Zn": "2 Ge at 2.57 Å, 2 Pd at 2.58 Å, 2 Zn at 2.79 Å and 6 Sc (2 at 3.02 and 4 at 3.15 Å)", "Ge": "3 Zn at 2.57 Å and 6 Sc at 2.84 Å"}, "shortest_distances_of_other_pairs_Å": {"Ge–Ge": 3.83}, "lowest_mixture_of_other_formulas": [{"formula": "Sc3Zn4Ge2", "space_group": "P-62m", "share_of_atoms": 0.667, "formation_energy_eV_per_atom": -0.625, "structure_is_by_analogy": true}, {"formula": "ScPdGe", "space_group": "P-62m", "share_of_atoms": 0.222, "formation_energy_eV_per_atom": -0.973, "structure_is_from": "the Materials Project"}, {"formula": "ScPdZn", "space_group": "Cmcm", "share_of_atoms": 0.111, "formation_energy_eV_per_atom": -0.739, "structure_is_from": "the Materials Project"}], "energy_above_that_mixture_meV_per_atom": -52}, "structure": {"cell": {"a": 6.637, "c": 4.042}, "sites": [["Sc", "3f", 0.4187, 0, 0], ["Pd", "1a", 0, 0, 0], ["Zn", "3g", 0.7574, 0, 0.5], ["Ge", "2d", "1/3", "2/3", 0.5]], "relaxed_in": "r²SCAN", "before_relaxation": {"source": "a guess, made by putting other elements into another crystal's structure, and relaxing or resizing it with learned potentials", "space_group": "P-62m", "cell": {"a": 6.607, "c": 4.059}, "sites": [["Sc", "3f", 0.4161, 0, 0], ["Pd", "1a", 0, 0, 0], ["Zn", "3g", 0.7586, 0, 0.5], ["Ge", "2d", "1/3", "2/3", 0.5]]}}, "notes_on_the_results": {"notes": ["The formation energy is relative to hcp Sc (ferromagnetic in r²SCAN, unlike the real metal; the moments lower that metal by about 40 meV per Sc atom), fcc Pd (ferromagnetic in r²SCAN, unlike the real metal; the moments lower that metal by about 10 meV per Pd atom), hcp Zn and diamond Ge.", "The relaxed crystal is itself among the listed phases, one built by analogy with a form of Sc₃PdAl₃Ge₂.", "No lower state came from starting with parallel spins."]}, "run_times": {"relaxation_and_ground_state": ["The learned potential PET-MAD, first guess at the structure, which DFT may not use (9 atoms): 12 s on 4 vCPUs (AMD EPYC).", "r²SCAN single point, 5 runs (9 atoms): from 10 s (243 k-points, light settings) to 20 s (768 k-points) on 4 vCPUs (AMD EPYC), summing to 81 s.", "r²SCAN relaxation (9 atoms, 324 k-points, 6 steps): 25 s on 4 vCPUs (AMD EPYC).", "r²SCAN single point with band energies (9 atoms, 360 k-points, bands at 134 k-points): 28 s on 4 vCPUs (AMD EPYC).", "Together these used 9.7 vCPU-minutes."]}}